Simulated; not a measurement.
{"formula": "Ca2FeH6", "space_group": "Fm-3m", "property": "effective masses", "method": {"name": "r²SCAN without spin–orbit coupling or phonons, as the bare bands' conductivity masses, averaged over each edge's carriers at 300 K", "program": "The DFT code and BoltzTraP2 26.3.1"}, "notes": ["The distance to the next band is the least at one k-point, among the states within 0.1 eV of the edge.", "Values are capped at 50 mₑ. A heavier mass is only rough, and the interpolation's noise can make it far too light.", "The remaining notes are on the crystal's structure and ground state.", "The gap in r²SCAN is typically 20 to 30% too narrow, by our tests."], "caution": "Some of these results are doubtful; see the notes after them.", "values": {"electron_mass_mₑ": 1.1, "electron_density_of_states_mass_mₑ": 2.3, "effective_density_of_conduction_states_at_300_K_per_cm3": 9e+19, "conduction_bottom_at": "X", "distance_to_the_next_conduction_band_eV": 1.39, "hole_mass_mₑ": 20, "hole_density_of_states_mass_mₑ": "over 50", "valence_top_at": "W", "distance_to_the_next_valence_band_eV": 0.0}, "structure": {"cell": {"a": 6.981}, "sites": [["Ca", "8c", 0.25, 0.25, 0.25], ["Fe", "4a", 0, 0, 0], ["H", "24e", 0.2283, 0, 0]], "relaxed_in": "r²SCAN", "starting_structure": "a calculated one from the Materials Project"}, "ground_state": {"method": "r²SCAN", "program": "dft", "energy_above_hull_meV_per_atom": 0, "magnetic_order": "none"}, "notes_on_the_results": {"notes": ["The valence band comes within 0.02 eV of its top at X too.", "Holes, whose edge lies at W: 20.0 mₑ in all directions. Their band comes within 0.02 eV of that edge at X, where the gap counts as direct. Their density-of-states mass, with all bands and valleys, is 50 mₑ. At the edge's own wavevector, the next band lies 0.15 eV lower. Among the states within 0.1 eV of the edge, that vertical distance falls to zero.", "The gap of these bands, 2.05 eV, is well under HSE06's with spin–orbit coupling, 3.89, but HSE06 can overstate the gaps of such compounds, so either may be the nearer."], "on_the_method": {"known_error": "We have no test on bands as narrow as its holes', whose masses depend strongly on the functional, and whose real carriers often hop as small polarons."}}, "run_times": {"this_property": ["r²SCAN single point with band energies, 3 runs (9 atoms, 5×5×5 k-mesh): from 5 s (bands at 35 k-points) to 7 s (bands at 152 k-points) on 4 vCPUs, summing to 17 s.", "r²SCAN single point with band energies, 2 runs (9 atoms, 5×5×5 k-mesh, bands at 320 k-points): 6 to 10 s each on 16 vCPUs.", "BoltzTraP2, band interpolation and Boltzmann transport (9 atoms, 4 bands, 277 irreducible k-points): 10 s on 4 vCPUs (AMD EPYC).", "Together these used 6.1 vCPU-minutes."]}}